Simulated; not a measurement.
{"material": "La(111) on BN(0001) (layered boron nitride structure)", "family": "metal films on ceramics with which they would react", "design": {"metal": "La(111)", "substrate": "hBN(0001)"}, "interface": "La(111) on BN(0001) (layered boron nitride structure)", "metal_structure": "fcc", "model": "A clean film on a clean face, at 0 K. It is strained to a common cell with at least six of its atoms to a layer, and never to a smaller one or a multiple of that, even where the two lattices match, so it usually meets the face at many different sites. The work of adhesion is the work to part them, or twice the metal's surface energy if that is less. The contact angle follows from it by the Young–Dupré equation.", "method": "r²SCAN+rVV10 with PAW at 450 eV, in the DFT code. The learned potential PET-MAD searched for the face's reconstruction and the film's placing, and DFT relaxed the lowest that it found, with the ceramic's lower half held and the film's outer layers rigid. There is no dipole correction. Each material's crystal and surface energy, and an insulator's band edges, were calculated once beforehand, and aren't among this design's timed runs.", "check_against_measurements": {"summary": "This method failed its check. On 45 pairs that would react, changes in the work of adhesion were 1.3 J/m² from those of liquid drops, mostly read at second hand, where 0.45 was allowed and predicting none gives 0.94. Under half of the large changes had the right sign. The drops' works were divided by 0.78, for temperature. A real drop lies on the products of its reaction, while this film lies on the unreacted crystal. The angle was not scored, and the height and any barrier are unchecked.", "properties": {}}, "work_of_adhesion_J_per_m2": 0.31, "work_to_part_J_per_m2": 0.31, "work_to_part_before_sides_relax_J_per_m2": 0.36, "work_to_part_by_PET_MAD_J_per_m2": 0.12, "given_back_as_sides_relax_J_per_m2": {"film": 0.04, "ceramic": 0.01}, "contact_angle_degrees": 129, "metal_surface_energy_J_per_m2": 0.85, "ceramic_surface_energy_mean_of_both_faces_J_per_m2": 0.2, "first_layer_above_highest_ceramic_atom_angstrom": 3.77, "first_layer_to_nearest_ceramic_atom": {"La–B": {"least_angstrom": 3.24, "mean_angstrom": 3.99, "film_atoms": 7, "film_atoms_near_the_least": 2, "near_means_within_angstrom": 0.35}, "La–N": {"least_angstrom": 3.3, "mean_angstrom": 3.97, "film_atoms": 7, "film_atoms_near_the_least": 1, "near_means_within_angstrom": 0.35}}, "in_the_top_angstrom_of_a_cell_of_the_bare_face": "1 N and 1 B", "area_angstrom2": 81.2, "film_principal_strains": [0.047, -0.0645], "angle_as_laid_between_film_shortest_in_plane_bond_and_face_shortest_repeat_degrees": 9.8, "k_mesh": [4, 2, 1], "electron_barrier_with_HSE06_edges_eV": 1.53, "ceramic_HSE06_gap_on_its_mesh_eV": 5.73, "barrier_range_over_the_middle_atoms_eV": 0.14, "barrier_definition": "The bulk's HSE06 conduction edge, lined up on the electrostatic potential at the slab's middle atoms, less the slab's r²SCAN+rVV10 Fermi level. The range is the span of those atoms' line-ups. That span is between single sites of a thin, relaxed slab, and isn't the mean's error. In 173 test designs the innermost atoms alone moved the mean by at most about 0.25 eV.", "bulk_HSE06_and_r2SCAN_edges_seconds_on_16_CPUs": 17, "structure_relaxed_by_PET_MAD": {"cell_angstrom": [[-1.25, 6.497, 0.0], [-12.503, 0.0, 0.0], [0.0, 0.0, 34.92]], "elements": ["B", "B", "B", "B", "B", "B", "B", "B", "B", "B", "B", "B", "B", "B", "B", "N", "N", "N", "N", "N", "N", "N", "N", "N", "N", "N", "N", "N", "N", "N", "B", "B", "B", "B", "B", "B", "B", "B", "B", "B", "B", "B", "B", "B", "B", "N", "N", "N", "N", "N", "N", "N", "N", "N", "N", "N", "N", "N", "N", "N", "B", "B", "B", "B", "B", "B", "B", "B", "B", "B", "B", "B", "B", "B", "B", "N", "N", "N", "N", "N", "N", "N", "N", "N", "N", "N", "N", "N", "N", "N", "B", "B", "B", "B", "B", "B", "B", "B", "B", "B", "B", "B", "B", "B", "B", "N", "N", "N", "N", "N", "N", "N", "N", "N", "N", "N", "N", "N", "N", "N", "La", "La", "La", "La", "La", "La", "La", "La", "La", "La", "La", "La", "La", "La", "La", "La", "La", "La", "La", "La", "La", "La", "La", "La", "La", "La", "La", "La"], "positions_angstrom": [[-8.742, 0.726, 5.502], [-9.992, 2.892, 5.502], [-11.242, 5.057, 5.502], [-6.241, 0.726, 5.502], [-7.491, 2.892, 5.502], [-8.742, 5.057, 5.502], [-3.741, 0.726, 5.502], [-4.991, 2.892, 5.502], [-6.241, 5.057, 5.502], [-1.24, 0.726, 5.502], [-2.49, 2.892, 5.502], [-3.741, 5.057, 5.502], [-11.242, 0.726, 5.502], [-12.492, 2.892, 5.502], [-1.24, 5.057, 5.502], [-9.992, 1.448, 5.5], [-11.242, 3.614, 5.5], [-12.492, 5.779, 5.5], [-7.491, 1.448, 5.5], [-8.742, 3.614, 5.5], [-9.992, 5.779, 5.5], [-4.991, 1.448, 5.5], [-6.241, 3.614, 5.5], [-7.491, 5.779, 5.5], [-2.49, 1.448, 5.5], [-3.741, 3.614, 5.5], [-4.991, 5.779, 5.5], [-12.492, 1.448, 5.5], [-1.24, 3.614, 5.5], [-2.49, 5.779, 5.5], [-10.002, 1.444, 8.813], [-11.252, 3.609, 8.813], [-12.503, 5.775, 8.813], [-7.502, 1.444, 8.813], [-8.752, 3.609, 8.813], [-10.002, 5.775, 8.813], [-5.001, 1.444, 8.813], [-6.251, 3.609, 8.813], [-7.502, 5.775, 8.813], [-2.5, 1.444, 8.813], [-3.751, 3.609, 8.813], [-5.001, 5.775, 8.813], [-12.503, 1.444, 8.813], [-1.25, 3.609, 8.813], [-2.5, 5.775, 8.813], [-8.752, 0.722, 8.813], [-10.002, 2.887, 8.813], [-11.252, 5.053, 8.813], [-6.251, 0.722, 8.813], [-7.502, 2.887, 8.813], [-8.752, 5.053, 8.813], [-3.751, 0.722, 8.813], [-5.001, 2.887, 8.813], [-6.251, 5.053, 8.813], [-1.25, 0.722, 8.813], [-2.5, 2.887, 8.813], [-3.751, 5.053, 8.813], [-11.252, 0.722, 8.813], [-12.502, 2.887, 8.813], [-1.25, 5.053, 8.813], [-8.696, 0.736, 12.672], [-9.946, 2.902, 12.672], [-11.196, 5.067, 12.675], [-6.195, 0.736, 12.679], [-7.445, 2.902, 12.675], [-8.696, 5.067, 12.675], [-3.694, 0.736, 12.686], [-4.944, 2.902, 12.686], [-6.195, 5.067, 12.682], [-1.194, 0.736, 12.683], [-2.444, 2.902, 12.685], [-3.694, 5.067, 12.685], [-11.196, 0.736, 12.676], [-12.446, 2.902, 12.677], [-1.194, 5.067, 12.679], [-9.946, 1.458, 12.674], [-11.196, 3.624, 12.675], [-12.447, 5.789, 12.677], [-7.446, 1.458, 12.676], [-8.696, 3.624, 12.673], [-9.946, 5.789, 12.673], [-4.945, 1.458, 12.687], [-6.196, 3.624, 12.684], [-7.446, 5.789, 12.68], [-2.444, 1.458, 12.688], [-3.695, 3.624, 12.688], [-4.945, 5.789, 12.686], [-12.447, 1.458, 12.681], [-1.194, 3.623, 12.681], [-2.445, 5.789, 12.683], [-9.863, 1.478, 16.066], [-11.118, 3.639, 16.074], [-12.366, 5.808, 16.112], [-7.368, 1.474, 16.072], [-8.621, 3.644, 16.049], [-9.864, 5.809, 16.065], [-4.866, 1.476, 16.097], [-6.115, 3.642, 16.108], [-7.369, 5.813, 16.096], [-2.362, 1.479, 16.093], [-3.61, 3.643, 16.096], [-4.859, 5.812, 16.106], [-12.368, 1.479, 16.088], [-1.115, 3.64, 16.112], [-2.366, 5.812, 16.108], [-8.615, 0.754, 16.064], [-9.866, 2.92, 16.038], [-11.115, 5.085, 16.098], [-6.117, 0.757, 16.091], [-7.367, 2.922, 16.083], [-8.614, 5.086, 16.06], [-3.614, 0.756, 16.089], [-4.865, 2.921, 16.113], [-6.115, 5.089, 16.145], [-1.113, 0.756, 16.097], [-2.363, 2.921, 16.094], [-3.614, 5.088, 16.092], [-11.115, 0.756, 16.107], [-12.367, 2.922, 16.09], [-1.114, 5.087, 16.137], [-4.008, 1.188, 20.577], [-3.183, 4.651, 20.713], [-0.602, 2.12, 20.747], [-7.454, 0.091, 20.678], [-6.434, 4.053, 19.825], [-12.29, 5.833, 20.062], [-9.599, 3.11, 20.652], [-3.018, 3.076, 23.584], [-0.78, 0.207, 23.137], [0.469, 4.123, 23.151], [-6.492, 2.218, 23.021], [-5.563, 5.836, 23.077], [-9.961, 1.111, 23.129], [-8.608, 4.823, 23.654], [-3.288, 4.856, 26.4], [-0.966, 2.072, 26.4], [1.356, -0.713, 26.4], [-6.681, 3.928, 26.4], [-4.36, 1.143, 26.4], [-10.075, 3.0, 26.4], [-7.753, 0.215, 26.4], [-2.454, 0.525, 29.42], [-1.383, 4.237, 29.42], [0.939, 1.453, 29.42], [-5.848, -0.403, 29.42], [-4.776, 3.309, 29.42], [-10.492, 5.165, 29.42], [-8.17, 2.381, 29.42]]}, "structure_relaxed_by_DFT": {"cell_angstrom": [[-1.25, 6.497, 0.0], [-12.503, 0.0, 0.0], [0.0, 0.0, 34.92]], "elements": ["B", "B", "B", "B", "B", "B", "B", "B", "B", "B", "B", "B", "B", "B", "B", "N", "N", "N", "N", "N", "N", "N", "N", "N", "N", "N", "N", "N", "N", "N", "B", "B", "B", "B", "B", "B", "B", "B", "B", "B", "B", "B", "B", "B", "B", "N", "N", "N", "N", "N", "N", "N", "N", "N", "N", "N", "N", "N", "N", "N", "B", "B", "B", "B", "B", "B", "B", "B", "B", "B", "B", "B", "B", "B", "B", "N", "N", "N", "N", "N", "N", "N", "N", "N", "N", "N", "N", "N", "N", "N", "B", "B", "B", "B", "B", "B", "B", "B", "B", "B", "B", "B", "B", "B", "B", "N", "N", "N", "N", "N", "N", "N", "N", "N", "N", "N", "N", "N", "N", "N", "La", "La", "La", "La", "La", "La", "La", "La", "La", "La", "La", "La", "La", "La", "La", "La", "La", "La", "La", "La", "La", "La", "La", "La", "La", "La", "La", "La"], "positions_angstrom": [[-8.742, 0.726, 5.502], [-9.992, 2.892, 5.502], [-11.242, 5.057, 5.502], [-6.241, 0.726, 5.502], [-7.491, 2.892, 5.502], [-8.742, 5.057, 5.502], [-3.741, 0.726, 5.502], [-4.991, 2.892, 5.502], [-6.241, 5.057, 5.502], [-1.24, 0.726, 5.502], [-2.49, 2.892, 5.502], [-3.741, 5.057, 5.502], [-11.242, 0.726, 5.502], [-12.492, 2.892, 5.502], [-1.24, 5.057, 5.502], [-9.992, 1.448, 5.5], [-11.242, 3.614, 5.5], [-12.492, 5.779, 5.5], [-7.491, 1.448, 5.5], [-8.742, 3.614, 5.5], [-9.992, 5.779, 5.5], [-4.991, 1.448, 5.5], [-6.241, 3.614, 5.5], [-7.491, 5.779, 5.5], [-2.49, 1.448, 5.5], [-3.741, 3.614, 5.5], [-4.991, 5.779, 5.5], [-12.492, 1.448, 5.5], [-1.24, 3.614, 5.5], [-2.49, 5.779, 5.5], [-10.002, 1.444, 8.813], [-11.252, 3.609, 8.813], [-12.503, 5.775, 8.813], [-7.502, 1.444, 8.813], [-8.752, 3.609, 8.813], [-10.002, 5.775, 8.813], [-5.001, 1.444, 8.813], [-6.251, 3.609, 8.813], [-7.502, 5.775, 8.813], [-2.5, 1.444, 8.813], [-3.751, 3.609, 8.813], [-5.001, 5.775, 8.813], [-12.503, 1.444, 8.813], [-1.25, 3.609, 8.813], [-2.5, 5.775, 8.813], [-8.752, 0.722, 8.813], [-10.002, 2.887, 8.813], [-11.252, 5.053, 8.813], [-6.251, 0.722, 8.813], [-7.502, 2.887, 8.813], [-8.752, 5.053, 8.813], [-3.751, 0.722, 8.813], [-5.001, 2.887, 8.813], [-6.251, 5.053, 8.813], [-1.25, 0.722, 8.813], [-2.5, 2.887, 8.813], [-3.751, 5.053, 8.813], [-11.252, 0.722, 8.813], [-12.502, 2.887, 8.813], [-1.25, 5.053, 8.813], [-8.704, 0.731, 12.128], [-9.954, 2.896, 12.125], [-11.204, 5.062, 12.122], [-6.203, 0.731, 12.138], [-7.454, 2.897, 12.134], [-8.704, 5.062, 12.133], [-3.702, 0.731, 12.136], [-4.953, 2.897, 12.138], [-6.203, 5.063, 12.139], [-1.202, 0.731, 12.126], [-2.452, 2.897, 12.129], [-3.702, 5.062, 12.134], [-11.204, 0.731, 12.121], [-12.455, 2.896, 12.121], [-1.202, 5.062, 12.122], [-9.954, 1.453, 12.124], [-11.204, 3.618, 12.123], [-12.455, 5.784, 12.123], [-7.454, 1.453, 12.135], [-8.704, 3.618, 12.132], [-9.954, 5.784, 12.128], [-4.953, 1.453, 12.141], [-6.203, 3.619, 12.143], [-7.453, 5.784, 12.14], [-2.453, 1.453, 12.131], [-3.703, 3.618, 12.135], [-4.953, 5.784, 12.142], [-12.454, 1.453, 12.121], [-1.202, 3.618, 12.123], [-2.453, 5.784, 12.127], [-9.938, 1.462, 15.422], [-11.19, 3.624, 15.426], [-12.44, 5.793, 15.404], [-7.44, 1.458, 15.438], [-8.694, 3.629, 15.446], [-9.937, 5.793, 15.412], [-4.94, 1.46, 15.459], [-6.187, 3.624, 15.449], [-7.444, 5.795, 15.462], [-2.432, 1.464, 15.445], [-3.682, 3.628, 15.46], [-4.932, 5.794, 15.522], [-12.441, 1.463, 15.415], [-1.186, 3.626, 15.424], [-2.436, 5.797, 15.439], [-8.688, 0.739, 15.404], [-9.939, 2.905, 15.422], [-11.19, 5.071, 15.429], [-6.189, 0.74, 15.433], [-7.438, 2.907, 15.47], [-8.687, 5.071, 15.405], [-3.688, 0.743, 15.505], [-4.938, 2.905, 15.451], [-6.189, 5.068, 15.532], [-1.187, 0.742, 15.403], [-2.437, 2.906, 15.415], [-3.685, 5.072, 15.473], [-11.188, 0.739, 15.42], [-12.44, 2.905, 15.411], [-1.186, 5.072, 15.423], [-4.053, 1.247, 19.101], [-3.092, 4.83, 19.444], [-0.88, 2.012, 19.651], [-7.58, 0.09, 19.6], [-6.514, 4.031, 18.643], [-12.203, 5.723, 18.969], [-9.783, 2.963, 19.68], [-3.155, 3.064, 22.308], [-0.603, 0.146, 22.341], [0.423, 4.001, 22.254], [-6.38, 2.22, 21.945], [-5.395, 5.923, 21.924], [-9.845, 1.029, 22.314], [-8.523, 4.887, 22.549], [-3.284, 4.877, 25.346], [-0.962, 2.092, 25.346], [1.36, -0.692, 25.346], [-6.678, 3.948, 25.346], [-4.356, 1.164, 25.346], [-10.071, 3.02, 25.346], [-7.749, 0.236, 25.346], [-2.451, 0.546, 28.366], [-1.379, 4.258, 28.366], [0.943, 1.474, 28.366], [-5.844, -0.382, 28.366], [-4.773, 3.33, 28.366], [-10.488, 5.186, 28.366], [-8.166, 2.402, 28.366]]}, "notes_on_the_results": {"warnings": ["By PET-MAD's energies of known phases, these two would react, by 0.38 eV an atom. This is their contact before any new phase has grown."]}, "run_times": ["search of a film's placings with PET-MAD (148 atoms): 395 s on 16 vCPUs (AMD EPYC).", "r²SCAN+rVV10 relaxation of a slab, 5 runs (28 to 148 atoms): 96 to 2,217 s each on 16 vCPUs (AMD EPYC, Intel Xeon).", "r²SCAN+rVV10 levels of a slab (148 atoms): 150 s on 16 vCPUs (Intel Xeon)."]}